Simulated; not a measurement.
{"subject": "A step of wet etching: the Ge–Ge bond of Ge(OGeH₃)₂(GeH₃)–GeH₃, attacked in water by peracetic acid, as an oxidant, with 3 further water molecules", "context": "The cluster is a free molecule that stands for one site of germanium under its native oxide, with no lattice to hold it. The etchant is met in mixtures of HF, H₂O₂ and acetic acid. Clusters and etchants are crossed systematically, so this needn't be a workable etch, and one step's rate isn't a film's etch rate.", "cluster_smiles": "[GeH3][O][Ge:1]([GeH3])([O][GeH3])[GeH3:2]", "etchant_smiles": "[OH:3][O:4]C(C)=O", "numbered_atoms": "1 is the centre, 2 leaves it, and 3 or an atom like it attacks, and parts from 4. Protons on N, O, S and halogens are free to move, so the names are of the starting forms.", "total_charge": 0, "method": {"search": "A learned potential (OrbMol-v2), with a correction for the solvent that we fitted to DFT, searched at random for the complexes, intermediates and saddles, with protons passing directly or by way of the other molecules. It kept only paths on which the named etchant breaks the named bond, though a water may bind the centre too, and which leave the cluster's other bonds whole. So an attack by another of the molecules, on another bond or on a capping group may be faster. Most of that search ran on a quicker network that we taught to copy the potential, which then refined the lowest. All structures are closed shells, so no path by way of radicals, or of the solid's own electrons and holes, was searched.", "structures_and_vibrations": "B3LYP-D4 in PySCF, in a C-PCM continuum of water with SMD's radii (but at least 2 Å for metals), then converged the lowest candidates, followed each saddle downhill to both its ends by relaxations in short steps, and gave the vibrations, by differences of its forces. Its basis is def2-SVP on H to F, and def2-TZVP on heavier atoms without the main groups' f functions, with diffuse functions on N, chalcogens and halogens. Every structure, vibration and energy here is from DFT or beyond. ", "energies": "Final energies are single points by PySCF, in the def2-TZVPD basis with density fitting, in SMD's continuum of water at 25 °C, with SMD18's radii for Br and I and at least 2 Å for each metal. Elements past Kr have def2's scalar-relativistic core potentials, and there is no other relativity, no spin–orbit coupling and no counterpoise correction. The second continuum is C-PCM, with 1.2 times the van der Waals radii (1.32 Å for H, and at least 2.4 Å for metals) and no surface tensions. The values in a vacuum are on the same structures. There most ions with two or more negative charges don't bind their last electrons, which only the basis holds in.", "charges_and_bond_orders": "Charges, Wiberg's bond orders (both in intrinsic atomic orbitals) and frontier levels are ωB97M-V's in SMD. Atoms are numbered by their lines in that point's own structure, and angles are in degrees.", "free_energies": "A free energy adds to each method's energy the zero-point and thermal terms of a rigid rotor and harmonic oscillator, with Grimme's free-rotor entropy for soft modes, at 1 mol/L. Each state is the lowest arrangement that was found for it, with no symmetry number or entropy of conformers, so values are for one bond. Changes of conformer and of hydrogen bonds, the moves of protons away from an intermediate's centre or within the reactants' and products' complexes, and a metal's uptake of water are all taken to be fast.", "barriers_and_rates": "The barrier is the largest rise in free energy along the path, from the separate reactants, their complex, or any intermediate that is reached before that rise's top. B3LYP-D4, with estimated thermal terms, judges which minima off the path are so reached. But where such a minimum seemed deep enough to raise the barrier, and its way in lay within about 30 kJ/mol of that top, ωB97M-V at 25 °C settles it for all methods. Every method's barrier is along the path that is lowest by ωB97M-V, which needn't be its own lowest. Rates are Eyring's, with no tunnelling or recrossing. The continuum is that of pure water at 25 °C at every temperature, which is a rough stand-in for a hot or concentrated bath, and its own entropy is counted in the energy. Bringing molecules together costs a gas's entropy here, so a barrier from the separate reactants probably grows too fast with temperature, by roughly 15 kJ/mol in 100 K, and these rates give no reliable activation energy."}, "known_errors": "These calculations missed their check against measurements, in every method. On 31 measured rates of molecules in water, ωB97M-V's barriers are 13 kJ/mol (17%) off on average, which is over a hundredfold in rate. It orders 49 of 53 clearly different pairs of molecules' rates rightly, but its differences are about as far off as the measured ones are large. Against 19 etch rates of Si, Ge and their compounds, each taken as one site's barrier, it's 27 kJ/mol (30%) off, and orders only 16 of 21 clear pairs rightly, so it doesn't predict selectivities. Its 22 activation energies are 30 kJ/mol (51%) too low on average. No molecule tested an oxidation, fluoride's attack on Si, or any bond of Si or Ge but Si–O, and nothing tested HfO₂, ZrO₂, a low-k film or any III–V compound but AlN. For bonds of Ge, ωB97M-V rightly makes SiGe slower than Si in TMAH, but with a barrier 40 kJ/mol (46%) too high. That of Ge in H₂O₂ is 57 (83%) too high, which wrongly makes it slower than Si there, though it really etches far faster. In our oxidations by peroxides, ωB97M-V is on average 14 kJ/mol (about 12% of the barrier) above CCSD(T) at 100 highest saddles whose O–O is over 1.7 Å, by up to 49, but on average level with it at 292 shorter ones. So a barrier with a long O–O is probably too high, and its choice between two mechanisms with unlike O–O lengths is unreliable. The products' complex is the lowest oxidised form that was found, which may lie further steps beyond the last saddle. In our own tests, three new searches in place of the one, with an earlier and less thorough way of following them up, moved 102 barriers by 4 kJ/mol (6%) on average, 13 of them by over 10, and by at most 26. Converging and vibrating the structures again in a triple-zeta basis on every atom moved 21 smaller cases' barriers by 1.2 kJ/mol (1.4%) on average, and by at most 4. The forces leave out the grid's response. Adding it, on a finer grid, moved 34 structures' free energies by 0.3 kJ/mol on average (0.4% of a typical barrier), and by at most 3.", "separate_reactants": {"about": "The zero of every level is the cluster alone at 1 mol/L, and the etchant together with its waters at 1 mol/L, each in the continuum.", "cluster": {"centre": "Ge3", "centre's_charge": 0.91, "centre's_neighbours": [{"atoms": "Ge3–Ge5", "group": "GeH₃, which leaves", "length_ang": 2.447, "bond_order": 0.93, "charge": 0.26}, {"atoms": "Ge3–O2", "group": "O(Ge)", "length_ang": 1.816, "bond_order": 0.75, "charge": -0.95, "hydrogen_bonds_accepted": 0, "angle_from_the_leaving_atom": 105}, {"atoms": "Ge3–Ge4", "group": "GeH₃", "length_ang": 2.448, "bond_order": 0.92, "charge": 0.26, "angle_from_the_leaving_atom": 121}, {"atoms": "Ge3–O6", "group": "O(Ge)", "length_ang": 1.815, "bond_order": 0.75, "charge": -0.94, "hydrogen_bonds_accepted": 0, "angle_from_the_leaving_atom": 111}], "highest_filled_eV": -8.86, "lowest_empty_eV": 0.987}, "etchant_with_its_waters": {"molecules": "C₂H₄O₃ + 3 H₂O", "highest_filled_eV": -11.032}}, "mechanism": "oxidation in several steps", "lowest_path_found": [{"point": "the reactants' complex", "molecules": "Ge₅H₁₂O₂ + C₂H₄O₃ + 3 H₂O", "free_energy_at_25_C_kJ_per_mol": {"ωB97M-V": 12.9, "PBE0-D3(BJ)": 10.8, "r²SCAN-D4": 10.9, "LC-ωPBE-D3(BJ)": 11.4, "ωB97M-V in C-PCM": 25.1}, "energy_without_thermal_terms_by_ωB97M-V_kJ_per_mol": -54.9, "centre": "Ge3", "centre's_charge": 0.91, "centre's_neighbours": [{"atoms": "Ge3–Ge7", "group": "GeH₃, which leaves", "length_ang": 2.458, "bond_order": 0.92, "charge": 0.24}, {"atoms": "Ge3–O2", "group": "O(Ge)", "length_ang": 1.814, "bond_order": 0.75, "charge": -0.9, "hydrogen_bonds_accepted": 1, "angle_from_the_leaving_atom": 112}, {"atoms": "Ge3–Ge4", "group": "GeH₃", "length_ang": 2.444, "bond_order": 0.93, "charge": 0.26, "angle_from_the_leaving_atom": 120}, {"atoms": "Ge3–O5", "group": "O(Ge)", "length_ang": 1.82, "bond_order": 0.72, "charge": -0.9, "hydrogen_bonds_accepted": 1, "angle_from_the_leaving_atom": 111}]}, {"point": "saddle 1", "what": "Between the two ends of its descents, Ge3–O8 forms, H28 moves from O8 to O13, H33 moves from O15 to O14, H34 moves from O14 to O2 and H37 moves from O13 to O15.", "unstable_mode_per_cm": "552i", "that_mode_mostly_changes": ["O14–H33", "O15–H33"], "free_energy_at_25_C_kJ_per_mol": {"ωB97M-V": 73.1, "PBE0-D3(BJ)": 69.4, "r²SCAN-D4": 58.6, "LC-ωPBE-D3(BJ)": 70.4, "ωB97M-V in C-PCM": 83.8}, "energy_without_thermal_terms_by_ωB97M-V_kJ_per_mol": 14.2, "centre": "Ge3", "centre's_charge": 0.9, "centre's_neighbours": [{"atoms": "Ge3–Ge7", "group": "GeH₃, which leaves", "length_ang": 2.449, "bond_order": 0.92, "charge": 0.24}, {"atoms": "Ge3–O2", "group": "O(Ge)", "length_ang": 1.846, "bond_order": 0.67, "charge": -0.87, "hydrogen_bonds_accepted": 1, "angle_from_the_leaving_atom": 117}, {"atoms": "Ge3–Ge4", "group": "GeH₃", "length_ang": 2.443, "bond_order": 0.93, "charge": 0.25, "angle_from_the_leaving_atom": 126}, {"atoms": "Ge3–O5", "group": "O(Ge)", "length_ang": 1.892, "bond_order": 0.61, "charge": -0.98, "hydrogen_bonds_accepted": 0, "angle_from_the_leaving_atom": 98}, {"atoms": "Ge3–O8", "group": "O(O)", "length_ang": 2.27, "bond_order": 0.25, "charge": -0.53, "hydrogen_bonds_accepted": 1, "angle_from_the_leaving_atom": 88}], "other_changing_bonds": [{"atoms": "O2–H34", "length_ang": 1.514, "bond_order": 0.19}, {"atoms": "O13–H37", "length_ang": 1.529, "bond_order": 0.19}, {"atoms": "O14–H33", "length_ang": 1.227, "bond_order": 0.4}, {"atoms": "O14–H34", "length_ang": 1.029, "bond_order": 0.65}, {"atoms": "O15–H33", "length_ang": 1.191, "bond_order": 0.44}, {"atoms": "O15–H37", "length_ang": 1.031, "bond_order": 0.65}]}, {"point": "intermediate 1", "what": "an adduct", "molecules": "Ge₅C₂H₁₆O₅ + 3 H₂O", "free_energy_at_25_C_kJ_per_mol": {"ωB97M-V": 26.7, "PBE0-D3(BJ)": 36.8, "r²SCAN-D4": 31.5, "LC-ωPBE-D3(BJ)": 32.2, "ωB97M-V in C-PCM": 42.0}, "energy_without_thermal_terms_by_ωB97M-V_kJ_per_mol": -40.3, "centre": "Ge3", "centre's_charge": 0.86, "centre's_neighbours": [{"atoms": "Ge3–Ge7", "group": "GeH₃, which leaves", "length_ang": 2.45, "bond_order": 0.93, "charge": 0.28}, {"atoms": "Ge3–O2", "group": "O(Ge)", "length_ang": 1.816, "bond_order": 0.74, "charge": -0.87, "hydrogen_bonds_accepted": 2, "angle_from_the_leaving_atom": 120}, {"atoms": "Ge3–Ge4", "group": "GeH₃", "length_ang": 2.45, "bond_order": 0.94, "charge": 0.28, "angle_from_the_leaving_atom": 125}, {"atoms": "Ge3–O5", "group": "OH(Ge)", "length_ang": 2.515, "bond_order": 0.17, "charge": -0.84, "hydrogen_bonds_accepted": 0, "angle_from_the_leaving_atom": 84}, {"atoms": "Ge3–O8", "group": "O(O)", "length_ang": 1.963, "bond_order": 0.51, "charge": -0.52, "hydrogen_bonds_accepted": 0, "angle_from_the_leaving_atom": 97}]}, {"point": "saddle 2", "what": "Between the two ends of its descents, Ge3–O9 forms, Ge7–O8 forms, Ge3–Ge7 breaks and O8–O9 breaks.", "unstable_mode_per_cm": "503i", "that_mode_mostly_changes": ["O8–O9", "Ge7–O8"], "free_energy_at_25_C_kJ_per_mol": {"ωB97M-V": 97.4, "PBE0-D3(BJ)": 87.3, "r²SCAN-D4": 54.4, "LC-ωPBE-D3(BJ)": 121.9, "ωB97M-V in C-PCM": 98.8}, "energy_without_thermal_terms_by_ωB97M-V_kJ_per_mol": 38.7, "centre": "Ge3", "centre's_charge": 1.0, "centre's_neighbours": [{"atoms": "Ge3–Ge7", "group": "GeH₃(O), which leaves", "length_ang": 2.567, "bond_order": 0.65, "charge": 0.31}, {"atoms": "Ge3–O2", "group": "O(Ge)", "length_ang": 1.801, "bond_order": 0.76, "charge": -0.92, "hydrogen_bonds_accepted": 0, "angle_from_the_leaving_atom": 117}, {"atoms": "Ge3–Ge4", "group": "GeH₃", "length_ang": 2.439, "bond_order": 0.92, "charge": 0.28, "angle_from_the_leaving_atom": 134}, {"atoms": "Ge3–O5", "group": "OH(Ge)", "length_ang": 2.103, "bond_order": 0.34, "charge": -0.8, "hydrogen_bonds_accepted": 0, "angle_from_the_leaving_atom": 84}, {"atoms": "Ge3–O8", "group": "O(Ge)(O)", "length_ang": 1.878, "bond_order": 0.63, "charge": -0.53, "hydrogen_bonds_accepted": 0, "angle_from_the_leaving_atom": 66}, {"atoms": "Ge3–O9", "group": "O(C)(O)", "length_ang": 3.122, "bond_order": 0.06, "charge": -0.4, "hydrogen_bonds_accepted": 0, "angle_from_the_leaving_atom": 95}], "other_changing_bonds": [{"atoms": "Ge7–O8", "length_ang": 2.502, "bond_order": 0.23}, {"atoms": "O8–O9", "length_ang": 1.733, "bond_order": 0.61}]}, {"point": "the products' complex", "molecules": "Ge₅H₁₂O₃ + C₂H₄O₂ + 3 H₂O", "free_energy_at_25_C_kJ_per_mol": {"ωB97M-V": -372.6, "PBE0-D3(BJ)": -354.2, "r²SCAN-D4": -360.1, "LC-ωPBE-D3(BJ)": -372.6, "ωB97M-V in C-PCM": -347.5}, "energy_without_thermal_terms_by_ωB97M-V_kJ_per_mol": -441.2, "centre": "Ge3", "centre's_charge": 1.31, "centre's_neighbours": [{"atoms": "Ge3–Ge7", "group": "GeH₃(O), which leaves", "length_ang": 3.23, "bond_order": 0, "charge": 0.81}, {"atoms": "Ge3–O2", "group": "O(Ge)", "length_ang": 1.807, "bond_order": 0.71, "charge": -0.9, "hydrogen_bonds_accepted": 1}, {"atoms": "Ge3–Ge4", "group": "GeH₃", "length_ang": 2.439, "bond_order": 0.89, "charge": 0.28}, {"atoms": "Ge3–O5", "group": "O(Ge)", "length_ang": 1.802, "bond_order": 0.74, "charge": -0.89, "hydrogen_bonds_accepted": 2}, {"atoms": "Ge3–O8", "group": "O(Ge)", "length_ang": 1.786, "bond_order": 0.78, "charge": -0.9, "hydrogen_bonds_accepted": 1}]}], "barrier": {"at_25_C_kJ_per_mol": {"ωB97M-V": 97.4, "PBE0-D3(BJ)": 87.3, "r²SCAN-D4": 58.6, "LC-ωPBE-D3(BJ)": 121.9, "ωB97M-V in C-PCM": 98.8}, "range_over_the_methods_kJ_per_mol": 63.3, "that_range_as_percent_of_ωB97M-V's_barrier": 65, "by_ωB97M-V_it_runs": "from the separate reactants to saddle 2", "its_parts_by_ωB97M-V_kJ_per_mol": {"energy_in_a_vacuum": 33.8, "the_continuum": 4.9, "zero_point_energy": 0.4, "thermal_enthalpy": 1.7, "minus_T_times_entropy": 56.7}, "the_same_rise_by_the_structures'_B3LYP-D4_kJ_per_mol": 72.1}, "rates": [{"celsius": 25, "barrier_by_ωB97M-V_kJ_per_mol": 97.4, "log10_of_the_rate_per_second_with_1_mol_per_L_of_etchant": {"ωB97M-V": -4.3, "PBE0-D3(BJ)": -2.5, "r²SCAN-D4": 2.5, "LC-ωPBE-D3(BJ)": -8.6, "ωB97M-V in C-PCM": -4.5}, "log10_of_the_dilute_rate_constant_from_the_separate_reactants_by_ωB97M-V_L_per_mol_s": -4.3}, {"celsius": 80, "barrier_by_ωB97M-V_kJ_per_mol": 108.0, "log10_of_the_rate_per_second_with_1_mol_per_L_of_etchant": {"ωB97M-V": -3.1, "PBE0-D3(BJ)": -1.6, "r²SCAN-D4": 2.4, "LC-ωPBE-D3(BJ)": -6.7, "ωB97M-V in C-PCM": -3.3}}], "net_reaction": {"about": "That bond's reaction with the neutral reagent, between separate molecules in the continuum with no explicit water, each at 1 mol/L but for water, which is pure. The path's own products may differ from these, as by taking up water. Against eight measured equilibria, ωB97M-V's net reactions are 28 kJ/mol (109%) too favourable for the four in which HF replaces a borate's OH, and 6 (47%) off on average for the rest.", "smiles": "CC(=O)OO + [GeH3][O][Ge]([GeH3])([GeH3])[O][GeH3] >> CC(=O)O + [GeH3][O][Ge]([GeH3])([O][GeH3])[O][GeH3]", "free_energy_at_25_C_kJ_per_mol": {"ωB97M-V": -382.6, "PBE0-D3(BJ)": -361.9, "r²SCAN-D4": -365.3, "LC-ωPBE-D3(BJ)": -382.2, "ωB97M-V in C-PCM": -380.3}, "energy_without_thermal_terms_by_ωB97M-V_kJ_per_mol": -392.4}, "starts_in_the_search": 7580, "series": ["Ge–GeH₃, with GeH₃ or OGeH₃ on the centre, in which what changes is the number of OGeH₃ groups on the centre", "Ge(OGeH₃)₂(GeH₃)–GeH₃ with each etchant"], "structures_ang": {"the separate cluster": ["Ge 1.355 -1.612 1.815", "O 1.202 -0.003 0.991", "Ge 0.255 0.313 -0.527", "Ge 1.249 -0.912 -2.399", "Ge -0.002 2.745 -0.608", "O -1.348 -0.492 -0.255", "Ge -2.552 -0.132 1.053", "H 0.048 -1.889 2.579", "H 2.550 -1.450 2.767", "H 1.610 -2.682 0.737", "H 0.749 -0.321 -3.731", "H 2.783 -0.789 -2.339", "H 0.853 -2.399 -2.327", "H 1.380 3.412 -0.741", "H -0.868 3.133 -1.821", "H -0.684 3.235 0.684", "H -3.147 -1.495 1.439", "H -1.819 0.532 2.231", "H -3.613 0.807 0.452"], "the reactants' complex": ["Ge -0.996 -1.574 -2.276", "O -1.011 -1.034 -0.539", "Ge -0.019 -1.590 0.874", "Ge -1.622 -2.232 2.603", "O 0.715 -0.013 1.411", "Ge 2.288 0.285 2.271", "Ge 1.737 -3.168 0.188", "O 0.047 3.481 -0.263", "O 1.203 2.662 -0.455", "C 1.084 1.790 -1.479", "C 2.310 0.940 -1.594", "O 0.102 1.714 -2.189", "O -1.081 2.012 1.540", "O -3.010 0.730 0.054", "O -2.575 2.495 -2.075", "H 0.451 -1.506 -2.785", "H -1.538 -3.014 -2.314", "H -1.929 -0.586 -2.986", "H -2.587 -1.059 2.860", "H -2.425 -3.465 2.148", "H -0.873 -2.569 3.907", "H 3.409 -0.333 1.419", "H 2.201 -0.380 3.655", "H 2.384 1.813 2.363", "H 1.071 -4.370 -0.506", "H 2.477 -3.648 1.449", "H 2.733 -2.499 -0.774", "H -0.447 2.952 0.465", "H 3.120 1.294 -0.946", "H 2.632 0.922 -2.645", "H 2.033 -0.085 -1.303", "H -1.859 1.601 1.086", "H -0.417 1.276 1.565", "H -2.339 0.038 -0.167", "H -2.970 1.349 -0.710", "H -2.699 3.411 -1.784", "H -1.602 2.359 -2.068"], "saddle 1": ["Ge 0.406 1.328 2.421", "O -0.137 1.465 0.691", "Ge -1.065 0.202 -0.284", "Ge -0.284 -0.149 -2.572", "O -2.402 1.438 -0.798", "Ge -2.902 2.838 0.212", "Ge -2.505 -1.323 0.978", "O 0.712 -1.004 0.450", "O 0.512 -2.354 0.012", "C 0.805 -3.278 0.934", "C 0.498 -4.659 0.427", "O 1.247 -3.019 2.040", "O 3.026 -0.229 -0.451", "O 0.996 3.193 -0.788", "O 2.733 1.894 -1.852", "H 0.198 2.741 2.993", "H -0.492 0.290 3.110", "H 1.889 0.929 2.432", "H -1.400 -0.841 -3.386", "H 0.992 -1.005 -2.674", "H -0.012 1.222 -3.229", "H -2.950 2.433 1.699", "H -4.309 3.228 -0.289", "H -1.920 4.010 0.004", "H -3.229 -2.256 -0.018", "H -1.763 -2.196 2.006", "H -3.584 -0.500 1.715", "H 2.129 -0.546 -0.101", "H 1.337 -5.326 0.674", "H 0.307 -4.668 -0.653", "H -0.396 -5.024 0.957", "H 3.561 -0.049 0.336", "H 1.864 2.543 -1.360", "H 0.505 2.529 -0.173", "H 0.343 3.497 -1.439", "H 2.437 1.609 -2.733", "H 2.852 1.037 -1.291"], "intermediate 1": ["Ge 0.207 1.107 2.920", "O 0.265 0.892 1.105", "Ge -0.440 -0.449 0.103", "Ge 0.320 -0.331 -2.223", "O -2.065 1.328 -0.622", "Ge -2.934 2.331 0.639", "Ge -2.443 -1.625 0.881", "O 0.888 -1.648 0.910", "O 0.910 -2.903 0.214", "C 2.096 -3.151 -0.369", "C 2.077 -4.469 -1.083", "O 3.042 -2.387 -0.322", "O 3.096 0.403 0.400", "O -0.808 3.149 -2.235", "O 0.954 3.213 -0.163", "H 1.646 0.895 3.413", "H -0.273 2.549 3.132", "H -0.768 0.067 3.484", "H -0.893 -0.104 -3.141", "H 1.003 -1.656 -2.602", "H 1.318 0.828 -2.374", "H -4.332 2.650 0.086", "H -2.105 3.601 0.881", "H -2.991 1.422 1.872", "H -3.716 -1.062 0.230", "H -2.258 -3.097 0.467", "H -2.553 -1.542 2.413", "H 2.199 0.674 0.670", "H 2.977 -5.036 -0.805", "H 2.120 -4.266 -2.165", "H 1.174 -5.048 -0.856", "H 2.997 -0.554 0.219", "H 0.688 2.380 0.300", "H -0.365 2.740 -2.994", "H -1.647 1.931 -1.288", "H 0.717 3.924 0.451", "H -0.103 3.243 -1.545"], "saddle 2": ["Ge 2.433 1.686 -2.318", "O 1.758 0.149 -1.638", "Ge 0.323 -0.033 -0.565", "Ge 0.784 -1.727 1.130", "O -0.438 -1.370 -1.999", "Ge 0.564 -2.093 -3.374", "Ge -1.742 1.369 -1.162", "O 0.283 1.643 0.281", "O 1.601 2.117 1.303", "C 1.420 1.768 2.544", "C 2.625 2.046 3.417", "O 0.403 1.236 3.000", "O -2.224 -2.905 -0.860", "O -3.210 -1.591 1.297", "O -2.201 0.738 2.329", "H 3.324 2.338 -1.247", "H 3.253 1.226 -3.534", "H 1.270 2.606 -2.724", "H 1.064 -3.059 0.413", "H 2.034 -1.280 1.909", "H -0.405 -1.882 2.087", "H 1.832 -2.694 -2.757", "H -0.367 -3.161 -3.966", "H 0.832 -0.934 -4.334", "H -1.453 1.794 -2.616", "H -2.216 2.584 -0.352", "H -2.862 0.307 -1.144", "H -1.238 0.922 2.438", "H 3.303 2.781 2.966", "H 3.167 1.094 3.544", "H 2.288 2.386 4.405", "H -2.988 -3.075 -1.432", "H -1.138 -1.985 -1.608", "H -4.143 -1.369 1.157", "H -2.586 -2.398 -0.085", "H -2.553 1.517 1.874", "H -2.796 -0.751 1.620"], "the products' complex": ["Ge 0.374 2.879 -0.875", "O -0.138 1.456 0.156", "Ge 0.924 0.334 1.094", "Ge 2.011 1.377 3.012", "O 2.031 -0.380 -0.135", "Ge 3.680 0.261 -0.626", "Ge -1.475 -1.054 2.752", "O -0.181 -1.021 1.461", "O -2.541 0.592 -0.277", "C -2.815 0.354 -1.545", "C -4.214 -0.137 -1.780", "O -1.988 0.506 -2.443", "O -0.752 -2.733 -0.664", "O 0.451 -0.886 -2.422", "O 2.051 -3.209 -0.098", "H 1.239 3.782 0.016", "H 1.160 2.321 -2.070", "H -0.954 3.526 -1.279", "H 2.340 2.829 2.641", "H 3.283 0.577 3.319", "H 1.017 1.313 4.180", "H 4.685 -0.815 -0.196", "H 3.880 1.591 0.115", "H 3.602 0.432 -2.147", "H -1.938 0.391 2.986", "H -0.832 -1.667 4.005", "H -2.572 -1.945 2.156", "H -1.584 0.910 -0.149", "H -4.296 -1.158 -1.373", "H -4.443 -0.152 -2.852", "H -4.936 0.492 -1.239", "H -0.634 -2.135 0.109", "H -0.411 -2.188 -1.408", "H 1.030 -0.641 -1.669", "H -0.295 -0.253 -2.390", "H 2.139 -2.233 -0.064", "H 1.101 -3.318 -0.302"]}, "run_times": ["search by a learned potential (OrbMol-v2) plus a model of solvation (37 atoms): 725 s on 32 vCPUs (Intel Xeon).", "convergence of saddles, with the descents to their ends, by B3LYP-D4 in C-PCM water, in PySCF, 2 runs (37 atoms): 3,045 to 3,621 s each on 16 vCPUs (AMD EPYC).", "relaxation of the lowest candidates by B3LYP-D4 in C-PCM water, in PySCF, 3 runs (37 atoms): 1,537 to 2,131 s each on 16 vCPUs (AMD EPYC, Intel Xeon).", "vibrations by B3LYP-D4 in C-PCM water, in PySCF, 10 runs (37 atoms): 1,503 to 2,063 s each on 32 vCPUs (AMD EPYC).", "search by a learned potential (OrbMol-v2) plus a model of solvation, 3 runs (18 to 20 atoms): 257 to 634 s each on 16 vCPUs (AMD EPYC).", "relaxation of the lowest candidates by B3LYP-D4 in C-PCM water, in PySCF, 2 runs (19 to 20 atoms): 415 to 475 s each on 8 vCPUs (AMD EPYC, Intel Xeon).", "vibrations by B3LYP-D4 in C-PCM water, in PySCF, 3 runs (18 to 20 atoms): 214 to 982 s each on 16 vCPUs (AMD EPYC, Intel Xeon).", "relaxation of the lowest candidates by B3LYP-D4 in C-PCM water, in PySCF, 3 runs (8 to 18 atoms): 30 to 246 s each on 4 vCPUs (AMD EPYC).", "search by a learned potential (OrbMol-v2) plus a model of solvation, 2 runs (8 to 9 atoms): 22 to 279 s each on 4 vCPUs (AMD EPYC).", "vibrations by B3LYP-D4 in C-PCM water, in PySCF, 2 runs (8 to 9 atoms): 50 to 58 s each on 4 vCPUs (AMD EPYC).", "def2-TZVPD single points in PySCF, in four functionals in SMD water, and in ωB97M-V also in C-PCM and a vacuum, 5 runs (37 atoms): 931 to 1,242 s each on 16 vCPUs (AMD EPYC, Intel Xeon).", "def2-TZVPD single points in PySCF, in four functionals in SMD water, and in ωB97M-V also in C-PCM and a vacuum, 5 runs (8 to 20 atoms): 44 to 673 s each on 4 vCPUs (AMD EPYC)."]}